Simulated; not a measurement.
{"step": "Ru(EtCp)* → Ru* + (EtCp)*", "abbreviations": {"EtCp": "ethylcyclopentadienyl, C7H9"}, "face": "Ru(10-11)", "about": "Part of a network of reactions for the thermal atomic layer deposition of Ru on itself. The slab was cut from the crystal at rev-vdW-DF2's lattice (a = 2.711, c = 4.276 Å), and is 6.5 Å thick, with its lowest 50% of atoms held. In rev-vdW-DF2 its surface energy is 10% above that of the lowest face that was tried, (0001). In rev-vdW-DF2's tests of this slab with Cl, CO and an adatom, a finer k-mesh than the energies' moved an energy of adsorption by up to 0.02 eV (1.0%), a wider cell (where the site was the same) by 0.008 eV (0.4%), and more held layers by 0.09 eV (4.8%), where the percentages are of those energies' mean size.", "method": "Plane-wave PAW DFT in our DFT code. rev-vdW-DF2 made the structures and vibrations, from starts that learned potentials proposed, and r²SCAN+rVV10, optB88-vdW and RPBE are single points on those structures. optB88-vdW is close kin to rev-vdW-DF2, so their agreement shows little, and RPBE has no dispersion, so it binds large fragments too weakly. A star marks what is adsorbed. Each fragment is alone in its cell on a clean face, where a film that grows is crowded and rough. Energies are electronic, with no zero-point energy unless they say so. The slab is Ru56, with its lowest 28 atoms held, in a cell of 0.93 nm² by 25 Å, with a dipole correction. Its k-mesh is 2×2 shifted for structures and 3×3 for energies, which are extrapolated from a Gaussian smearing of 0.2 eV. Each energy had a search for lower electronic states. rev-vdW-DF2's also tested for a magnet, and the other methods have spin only where it found one. Wavenumbers are with the slab held still, so by the reduced mass the stretch of a bond to one of its atoms is too low, by up to about half where that atom is much the lighter. Reactants and products are each at their lowest found, and apart, from runs that aren't among those timed here. Atoms count as bonded within 1.22 times the sum of their covalent radii plus 0.1 Å, and hollows of different stacking aren't told apart.", "search": "The learned potential PET-MAD began 32 scans, and refined the lowest, which it also tried at 24 other places. Another learned potential climbed from 32 copies of the lowest tops. DFT tried 3 of the lowest paths, and a lower one may exist. Moves between sites and conformers are taken to be faster than the step. One calculator jumped between all these structures, which is the likely cause of any warning on its trajectory's energy.", "known_errors": ["Against 15 barriers of small molecules on Ru, Rh, Ir and NiAl, derived from measurements (three are those of functionals that match molecular beams, one of them RPBE), the mean absolute error was 0.41 eV (46% of the mean size) in rev-vdW-DF2, 0.50 (55%) in r²SCAN+rVV10, 0.35 (39%) in optB88-vdW and 0.16 (18%) in RPBE. On average rev-vdW-DF2 put the 7 from the gas 0.56 eV (77%) too low, the 5 splittings on the surface 0.29 eV (31%) too low and the 3 recombinations 0.28 eV (22%) too high. In rev-vdW-DF2, 29 differences between them of over 0.2 eV (0.87 on average) were 58% off, and 86% had the right sign. So rev-vdW-DF2 missed our pass mark (0.2 eV and 25%, with differences under 50% off and 85% right in sign). RPBE met it. Trends between faces are barely tested. No measured case had a halogen, a precursor or a large ligand, or was on Mo or a silicide.", "In all 26 whole reactions that were checked against tabulated enthalpies (of metal halides, carbonyls and RuO₄), all four methods put the way from the gaseous precursor to the film too far uphill, by a mean 1.6 to 1.9 eV a molecule (47% to 57% of the mean size). Their spread doesn't show this error, and how it's shared among the steps is unknown.", "A random 162 steps were searched again on PET-MAD alone, about three times as hard and from another seed. In rev-vdW-DF2 its top was over 0.1 eV lower (about 14% of a typical barrier) in 24, and that much higher in 11. Only 10 of the lower ones were converged saddles that lead to the products, and those were at most 0.5 eV lower.", "As a test of the program alone, VASP made r²SCAN+rVV10 single points on the same structures for 1099 steps of smaller fragments without spin. Its barriers differed from our DFT code's by a mean 0.004 eV (0.6% of their mean size), and by at most 0.03."], "outcome": "On the lowest proposed path DFT couldn't converge this step's saddle, so the barrier is only an estimate, which may be too high or too low. The top is no stationary point: DFT relaxed it with its reacting coordinates held where PET-MAD's path was highest, and with springs on any other bond within the adsorbate that was about to part. Its distances from the slab were held too, as a first relaxation slid away from that point or was otherwise unsound. ", "reaction_energy_eV": {"rev-vdW-DF2": -0.13, "r²SCAN+rVV10": -0.15, "optB88-vdW": 0.07, "RPBE": 0.61, "range": "0.76 eV, 317% of their mean size (0.22 eV without RPBE)", "signs": "differ"}, "in_rev-vdW-DF2": {"apart": {"Ru(EtCp)*": "Ru to 4 Ru", "Ru*": "Ru to 4 Ru", "(EtCp)*": "C to 1 Ru (×3); C to 2 Ru (×2)"}, "at_the_top": {"bonds_to_the_slab_Å": {"Ru1–Ru(s)": [2.35, 2.45, 2.56, 2.61]}, "own_bonds_Å": {"C2–C6": 1.53, "C6–C9": 1.49, "Ru1–C10": 2.19, "C9–C10": 1.45, "Ru1–C12": 2.36, "C10–C12": 1.45, "C12–C14": 1.45, "C9–C16": 1.41, "C14–C16": 1.43}, "bader_charge_e": -0.16, "bader_charges_e": {"Ru1": 0.13, "C2": 0.02, "C6": 0.05, "C9": -0.02, "C10": -0.17, "C12": -0.14, "C14": -0.13, "C16": -0.08}, "work_function_eV": {"clean": 5.2, "with_it": 4.25}, "d_band_centre_of_the_bonded_atoms_when_clean_eV": -1.38, "largest_move_of_a_slab_atom_Å": 0.11, "wavenumbers_cm-1": "75i 26 44 89 99 122 133 161 192 213 237 286 331 414 565 576 626 674 709 724 766 780 815 878 959 976 994 1016 1034 1045 1154 1197 1215 1262 1290 1315 1351 1356 1376 1427 1438 1444 2559 2901 2942 2977 3012 3046 3057 3104 3117", "structure_Å": "Ru1 0.00 0.00 1.47; C2 2.74 4.02 3.49; H3 2.45 4.68 2.65; H4 2.28 4.41 4.41; H5 3.84 4.08 3.58; C6 2.31 2.58 3.22; H7 2.81 2.23 2.27; H8 2.70 1.89 3.99; C9 0.84 2.38 3.06; C10 0.13 1.14 3.32; H11 0.47 0.39 4.05; C12 -1.25 1.34 2.94; H13 -2.10 0.75 3.28; C14 -1.38 2.72 2.50; H15 -2.33 3.26 2.48; C16 -0.09 3.33 2.61; H17 0.12 4.39 2.46; Ru(s) 1.09 1.21 -0.23; Ru(s) 1.07 -1.59 -0.23; Ru(s) -1.61 1.23 0.10; Ru(s) -1.54 -1.58 0.07"}}, "run_times": ["a search for a fragment's poses with the learned potential PET-MAD (73 atoms): 684 s on 16 vCPUs (AMD EPYC).", "a search for a step's saddles with the learned potential PET-MAD (73 atoms): 1,952 s on 16 vCPUs (AMD EPYC).", "rev-vdW-DF2 search for a saddle and its ends in our DFT code, with the learned potential PET-MAD choosing the steps, 3 runs (73 atoms): 351 to 3,346 s each on 16 vCPUs (AMD EPYC, Intel Xeon).", "rev-vdW-DF2 relaxation of a slab in our DFT code (56 atoms): 27 s on 16 vCPUs (AMD EPYC).", "rev-vdW-DF2 single point on a slab in our DFT code, with a search for lower electronic states, 3 runs (56 to 73 atoms): 19 to 386 s each on 16 vCPUs (AMD EPYC).", "r²SCAN+rVV10 single point on a slab in our DFT code, with a search for lower electronic states, 2 runs (56 to 73 atoms): 107 to 214 s each on 16 vCPUs (AMD EPYC, Intel Xeon).", "optB88-vdW single point on a slab in our DFT code, with a search for lower electronic states, 2 runs (56 to 73 atoms): 46 to 68 s each on 16 vCPUs (AMD EPYC, Intel Xeon).", "RPBE single point on a slab in our DFT code, with a search for lower electronic states, 2 runs (56 to 73 atoms): 29 to 35 s each on 16 vCPUs (AMD EPYC).", "searches for saddles and their ends with a learned potential, and not DFT (73 atoms): 15 s on one shared H100.", "rev-vdW-DF2 relaxation of a held top in our DFT code, with the learned potential PET-MAD choosing the steps (73 atoms): 65 s on 16 vCPUs (AMD EPYC).", "rev-vdW-DF2 force constants of an adsorbate by finite differences in our DFT code, 3 runs (73 atoms): 543 to 1,183 s each on 16 vCPUs (AMD EPYC, Intel Xeon)."]}